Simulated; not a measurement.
{"formula": "Rb2MnP4O12", "space_group": "P2_1/c", "property": "magnetic ground state among collinear orders", "method": {"name": "r²SCAN+U (U = 1.7 eV on Mn)", "program": "dft", "known_error": "On oxides and halides with a U in our tests, it told rightly whether a magnet has a net moment or is an antiferromagnet in 158 of 184, missed measured ordered moments by 0.3 μB on average, and gave an order to 10 of 11 that really have none. Its competing phases and elements may have used any of our builds. Put on one zero, their energies agreed within 0.13 meV per atom in nine of ten, but about one magnetic run in fifty ended in another state."}, "notes": ["The moments are spins alone, and a site's is that within a sphere whose radius is about 0.4 of its atom's shortest bond.", "In our tests on oxides of divalent Mn or Ni, the gap in r²SCAN with a U was mostly too narrow, by up to 1.8 eV."], "caution": "Some of these results are doubtful; see the notes after them.", "structure": {"cell": {"a": 7.83, "b": 13.077, "c": 12.321, "beta": 116.11}, "sites": [["Rb", "4e", 0.0614, 0.118, 0.1364], ["Rb", "4e", 0.4335, 0.1366, 0.8393], ["Mn", "4e", 0.244, 0.1498, 0.483], ["P", "4e", 0.0799, 0.5899, 0.9125], ["P", "4e", 0.117, 0.6858, 0.7039], ["P", "4e", 0.4271, 0.6679, 0.3393], ["P", "4e", 0.4462, 0.5676, 0.1283], ["O", "4e", 0.0572, 0.2487, 0.3389], ["O", "4e", 0.0708, 0.0207, 0.382], ["O", "4e", 0.0964, 0.1436, 0.6002], ["O", "4e", 0.1231, 0.5993, 0.6283], ["O", "4e", 0.1709, 0.6523, 0.84], ["O", "4e", 0.2381, 0.6117, 0.0466], ["O", "4e", 0.3027, 0.7455, 0.2326], ["O", "4e", 0.3245, 0.6257, 0.4051], ["O", "4e", 0.382, 0.2163, 0.091], ["O", "4e", 0.4098, 0.1402, 0.3764], ["O", "4e", 0.4551, 0.0435, 0.606], ["O", "4e", 0.4528, 0.5755, 0.2603]], "relaxed_in": "r²SCAN+U (U = 1.7 eV on Mn)", "starting_structure": "a calculated one from the Materials Project"}, "values": {"magnetic_order": "antiferromagnetic", "kind_of_order_is_decided_in_this_method": false, "net_moment_μB_per_formula_unit": 0.0, "site_moments_μB": {"Mn": [4.3, -4.3]}, "list_of_orders": [{"order": "the ground state's order (spins opposed in all of the Mn–Mn pairs at 5.49 Å, all at 5.62 Å and none at 6.69 Å)", "energy_meV_per_magnetic_atom": -1.0}, {"order": "spins opposed in all of the Mn–Mn pairs at 5.49 Å, all at 5.62 Å and half at 6.69 Å", "energy_meV_per_magnetic_atom": -0.9}, {"order": "spins opposed in all of the Mn–Mn pairs at 5.49 Å, all at 5.62 Å and all at 6.69 Å", "energy_meV_per_magnetic_atom": -0.9}, {"order": "spins opposed in none of the Mn–Mn pairs at 5.49 Å, all at 5.62 Å and all at 6.69 Å", "energy_meV_per_magnetic_atom": -0.8}, {"order": "parallel spins", "energy_meV_per_magnetic_atom": 0}]}, "ground_state": {"method": "r²SCAN+U", "program": "dft", "energy_above_hull_meV_per_atom": 0}, "notes_on_the_results": {"notes": ["By their coarse meshes of k-points, the list's energies can be several meV off.", "The magnetic order is undecided, since the lowest states are too close to rank with confidence. One of them has a net moment of 2.5 μB per formula unit, and the values are for another. Spins are opposed in all of the Mn–Mn pairs at 5.49 Å and in all at 5.62 Å. The spins form alternating (100) layers, 3.4 to 3.6 Å apart.", "This is the lowest state found from 13 collinear starts. The list's distances and energies, per Mn, are from rougher runs with fewer k-points, on the structure relaxed from parallel spins. With the full k-points, and relaxed only where that promised a gain, this state lies 1.0 meV per Mn below parallel spins. Relaxing this order promised next to no gain, so its structure is the one to which the parallel start relaxed. The gap depends on the order: in r²SCAN+U and on the same k-points, another state, with a net moment of 2.5 μB per formula unit, has a gap that is 0.08 eV narrower. In the rougher runs, an opposed order at −0.9 meV per Mn has a gap in r²SCAN+U that is 0.13 eV wider than parallel spins'. The list leaves out further states, from −0.8 up."]}}